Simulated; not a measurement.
{"material": "amorphous Si₀.₆Al₀.₄O₁.₅₄N₀.₁₇ on GaN", "family": "amorphous insulators on GaN and silicon carbide", "design": {"channel": "GaN", "host": "Si", "guest": "Al", "share": 0.4, "nitrogen": 0.1}, "what": "one cell of amorphous Si₀.₆Al₀.₄O₁.₅₄N₀.₁₇", "formula": "Al18N8O69Si27", "method": "Quenched from the melt with the learned potential PET-MAD, which also gave the vibrations, and relaxed with its cell in r²SCAN (our DFT code). The gap with vibrations is from one snapshot, so its difference from the gap at rest is noisy. A gap is at Γ. It passes over one filled level for every 20 anions, and up to as many empty ones that are spread over fewer than ten atoms. The optical permittivity is from r²SCAN in VASP.", "check_against_measurements": {"summary": "Barriers for holes were compared with 18 photoemission values from three groups, mostly of simple oxides on GaN. A change of insulator within one group's values was 0.63 eV off, against 1.03 eV for predicting no change, but among the metal oxides alone it was hardly better than predicting no change. Barriers for electrons failed the same check (1.6 eV off, no better than no change), and oxynitrides, the interface's own dipole and the other properties are unchecked.", "properties": {"barrier for holes": {"bar": "missed, with an error in a change of 0.63 eV, where 0.5 was allowed and predicting no change gives 1.03", "least_change_taken_as_resolved": "0.65 eV"}}, "failed": {"barrier for electrons": "an error in a change of 1.63 eV, against a bar of 0.50 and 1.60 for predicting no change"}}, "known_limit": "Against 12 measured cases on GaN and SiC, ten of this method's conduction edges were within about 0.8 eV, as often high as low. MgO's was about 3 eV too low, and that of an oxide of Al and Ti 1.5 eV too high. So a change in the barrier for electrons between insulators was no better than predicting none.", "caveats": ["By our own rule, a cell is partly crystallised if its cations' strongest Bragg peak is over half a perfect crystal's. Glassy ones have 0.15 to 0.4 of it, and some lie between.", "The hybrid's gaps of these glasses can miss those of real films by about 2 eV either way. Silica's is 9.9 eV against a measured 8.9 (Afanas'ev and Stesmans, 2000), and MgO's barriers on GaN are 2.3 eV for holes and 0.1 for electrons, against a measured 1.2 and 2.8 (Supardan and colleagues, 2019)."], "quench_ps": 13.8, "partly_crystallised": false, "density_g_cm3": 2.473, "optical_permittivity_zz": 2.448, "gap_ev": {"r2scan": 4.703, "hse06": 5.693, "dielectric_dependent_pbe0": 7.956, "dielectric_dependent_pbe0_with_vibrations": 8.051}, "cations": {"Al": {"anions_around": 4.056, "median_bond_angstrom": 1.789}, "Si": {"anions_around": 4.0, "median_bond_angstrom": 1.625}}, "largest_force_left_ev_angstrom": 0.057, "structure_from_learned_potential": {"lattice_angstrom": [[11.844, 0.0, 0.0], [0.0, 11.844, 0.0], [0.0, 0.0, 11.844]], "sites_fractional": [["O", 0.638, 0.2914, 0.5339], ["O", 0.6104, 0.9381, 0.5824], ["N", 0.5006, 0.081, 0.9345], ["O", 0.173, 0.97, 0.796], ["O", 0.8103, 0.4802, 0.8528], ["O", 0.5888, 0.4738, 0.8411], ["O", 0.3139, 0.7745, 0.7309], ["Si", 0.1609, 0.7203, 0.0364], ["N", 0.6958, 0.502, 0.0479], ["O", 0.0336, 0.2413, 0.266], ["O", 0.5039, 0.1135, 0.506], ["N", 0.7769, 0.0677, 0.0104], ["O", 0.7664, 0.0971, 0.5915], ["O", 0.623, 0.0555, 0.7693], ["Si", 0.2742, 0.9472, 0.4601], ["O", 0.7943, 0.3023, 0.7044], ["Si", 0.9037, 0.864, 0.7599], ["Si", 0.6998, 0.0046, 0.6613], ["O", 0.3259, 0.9794, 0.0955], ["Si", 0.0457, 0.4819, 0.7545], ["O", 0.1485, 0.356, 0.0155], ["Si", 0.3583, 0.5444, 0.9993], ["Si", 0.6962, 0.5338, 0.9058], ["Al", 0.9314, 0.733, 0.1587], ["Si", 0.8534, 0.3494, 0.8171], ["O", 0.9592, 0.5505, 0.6705], ["Al", 0.6471, 0.0412, 0.9253], ["O", 0.9669, 0.4348, 0.0877], ["O", 0.9921, 0.8888, 0.6611], ["Al", 0.0865, 0.5145, 0.0127], ["Al", 0.9914, 0.3139, 0.3987], ["Al", 0.929, 0.9162, 0.3444], ["O", 0.2119, 0.4782, 0.4398], ["O", 0.7614, 0.4295, 0.3143], ["Si", 0.8702, 0.5283, 0.3187], ["O", 0.9638, 0.9118, 0.8725], ["Al", 0.1871, 0.3972, 0.5558], ["O", 0.0354, 0.669, 0.069], ["O", 0.7838, 0.6071, 0.403], ["O", 0.004, 0.8116, 0.2661], ["Si", 0.5208, 0.9786, 0.486], ["N", 0.9884, 0.4668, 0.3646], ["Al", 0.8192, 0.4029, 0.0589], ["N", 0.6441, 0.1796, 0.3302], ["Si", 0.4795, 0.5099, 0.7704], ["O", 0.4001, 0.9934, 0.7313], ["Al", 0.7764, 0.2414, 0.5734], ["N", 0.2325, 0.5989, 0.0324], ["O", 0.979, 0.1639, 0.0835], ["O", 0.2349, 0.8688, 0.3594], ["Si", 0.8462, 0.1873, 0.0404], ["Si", 0.3549, 0.2965, 0.721], ["O", 0.8714, 0.6104, 0.2125], ["Al", 0.7636, 0.2728, 0.3043], ["Al", 0.1482, 0.7797, 0.2875], ["O", 0.2776, 0.3021, 0.8333], ["O", 0.5814, 0.5178, 0.5007], ["O", 0.099, 0.2884, 0.4938], ["O", 0.3079, 0.1983, 0.0368], ["Si", 0.0159, 0.1121, 0.2082], ["O", 0.1336, 0.0417, 0.2099], ["O", 0.4514, 0.2026, 0.7371], ["Al", 0.1802, 0.1704, 0.5401], ["Si", 0.8619, 0.6438, 0.6706], ["O", 0.079, 0.0946, 0.6117], ["O", 0.1563, 0.461, 0.68], ["O", 0.8832, 0.7308, 0.7745], ["O", 0.0194, 0.9482, 0.4527], ["Si", 0.4775, 0.0815, 0.7953], ["Al", 0.2795, 0.9116, 0.7151], ["O", 0.1578, 0.4296, 0.2243], ["O", 0.5854, 0.5666, 0.2522], ["O", 0.8071, 0.8418, 0.3788], ["O", 0.3623, 0.4094, 0.9997], ["O", 0.4015, 0.9147, 0.5], ["Si", 0.7638, 0.9428, 0.0844], ["O", 0.112, 0.9857, 0.0105], ["O", 0.5599, 0.9673, 0.3568], ["Al", 0.0712, 0.34, 0.1472], ["O", 0.6479, 0.7341, 0.4997], ["Si", 0.1967, 0.9637, 0.1141], ["O", 0.3897, 0.5755, 0.8587], ["O", 0.624, 0.7196, 0.0935], ["Si", 0.5999, 0.0561, 0.2586], ["O", 0.4654, 0.319, 0.4303], ["O", 0.5005, 0.7857, 0.9015], ["O", 0.4702, 0.5803, 0.0657], ["Si", 0.2733, 0.3095, 0.972], ["O", 0.5067, 0.0971, 0.1721], ["Si", 0.0638, 0.9652, 0.5776], ["O", 0.7367, 0.5915, 0.667], ["O", 0.8704, 0.7253, 0.5582], ["Al", 0.4213, 0.7193, 0.7998], ["O", 0.0652, 0.5434, 0.8722], ["Si", 0.0999, 0.9169, 0.8939], ["O", 0.1533, 0.7924, 0.9223], ["O", 0.8537, 0.2639, 0.4345], ["N", 0.8299, 0.2902, 0.9459], ["O", 0.2, 0.9137, 0.5782], ["O", 0.1871, 0.8182, 0.1396], ["O", 0.147, 0.6381, 0.3037], ["O", 0.6861, 0.6709, 0.8907], ["O", 0.8041, 0.2717, 0.1563], ["Si", 0.6176, 0.7649, 0.9649], ["Al", 0.5169, 0.392, 0.5478], ["Si", 0.5582, 0.2185, 0.4384], ["Al", 0.6539, 0.5299, 0.3704], ["O", 0.9857, 0.3609, 0.7842], ["Al", 0.6163, 0.6314, 0.5975], ["O", 0.6744, 0.8934, 0.9777], ["N", 0.4324, 0.4136, 0.6784], ["Si", 0.5974, 0.5851, 0.1194], ["O", 0.6953, 0.9779, 0.1962], ["O", 0.8522, 0.8441, 0.1028], ["O", 0.7826, 0.9223, 0.7323], ["Si", 0.1321, 0.5076, 0.3334], ["Al", 0.4121, 0.0939, 0.0599], ["O", 0.2713, 0.2729, 0.6107], ["O", 0.9162, 0.0435, 0.2662], ["Si", 0.7776, 0.7406, 0.4598], ["O", 0.5073, 0.6309, 0.701], ["O", 0.2537, 0.0811, 0.4502]]}, "structure_after_r2scan": {"lattice_angstrom": [[11.718, 0.18, 0.039], [0.18, 11.88, -0.077], [0.039, -0.077, 11.87]], "sites_fractional": [["O", 0.6374, 0.2912, 0.5337], ["O", 0.615, 0.947, 0.5748], ["N", 0.4926, 0.0747, 0.9299], ["O", 0.1751, 0.9658, 0.7955], ["O", 0.8145, 0.4785, 0.8555], ["O", 0.5919, 0.4716, 0.8437], ["O", 0.315, 0.7716, 0.726], ["Si", 0.1598, 0.7185, 0.0374], ["N", 0.6974, 0.5024, 0.0497], ["O", 0.0315, 0.2442, 0.2605], ["O", 0.4991, 0.1195, 0.4999], ["N", 0.7708, 0.0666, 0.0041], ["O", 0.7723, 0.0991, 0.593], ["O", 0.6225, 0.0541, 0.7669], ["Si", 0.2756, 0.9472, 0.4559], ["O", 0.7973, 0.3051, 0.7029], ["Si", 0.9082, 0.8626, 0.7578], ["Si", 0.7035, 0.0071, 0.658], ["O", 0.3279, 0.9763, 0.1007], ["Si", 0.0487, 0.4777, 0.7559], ["O", 0.1497, 0.359, 0.0187], ["Si", 0.3586, 0.5397, 0.0009], ["Si", 0.6978, 0.533, 0.9085], ["Al", 0.9285, 0.7358, 0.1603], ["Si", 0.8576, 0.3472, 0.8167], ["O", 0.9628, 0.5448, 0.6692], ["Al", 0.6417, 0.0381, 0.9216], ["O", 0.967, 0.4364, 0.092], ["O", 0.998, 0.8867, 0.6599], ["Al", 0.0844, 0.5158, 0.0133], ["Al", 0.9911, 0.3168, 0.3976], ["Al", 0.9232, 0.9218, 0.3489], ["O", 0.21, 0.4826, 0.4456], ["O", 0.7621, 0.4317, 0.3129], ["Si", 0.8683, 0.5316, 0.3177], ["O", 0.9656, 0.9115, 0.8711], ["Al", 0.1884, 0.3964, 0.5562], ["O", 0.0334, 0.67, 0.0695], ["O", 0.7783, 0.6107, 0.4025], ["O", 0.9992, 0.8176, 0.2656], ["Si", 0.5221, 0.9848, 0.4805], ["N", 0.9878, 0.4689, 0.3649], ["Al", 0.8214, 0.4004, 0.0584], ["N", 0.6443, 0.1826, 0.3278], ["Si", 0.4811, 0.5068, 0.7732], ["O", 0.4011, 0.9911, 0.7228], ["Al", 0.7786, 0.2425, 0.5727], ["N", 0.2307, 0.5949, 0.035], ["O", 0.9719, 0.1486, 0.0823], ["O", 0.2363, 0.867, 0.3569], ["Si", 0.8426, 0.1833, 0.0368], ["Si", 0.3544, 0.2961, 0.7206], ["O", 0.87, 0.6159, 0.2151], ["Al", 0.7641, 0.2737, 0.302], ["Al", 0.1449, 0.7814, 0.2886], ["O", 0.2766, 0.2994, 0.8338], ["O", 0.5827, 0.5195, 0.5039], ["O", 0.0994, 0.2902, 0.4929], ["O", 0.3048, 0.197, 0.0385], ["Si", 0.011, 0.1121, 0.2088], ["O", 0.13, 0.0386, 0.211], ["O", 0.4515, 0.1995, 0.7338], ["Al", 0.1793, 0.1706, 0.541], ["Si", 0.8658, 0.6422, 0.6701], ["O", 0.0789, 0.096, 0.6134], ["O", 0.1637, 0.4578, 0.6843], ["O", 0.8893, 0.7303, 0.7727], ["O", 0.0175, 0.9504, 0.4544], ["Si", 0.4743, 0.0783, 0.7912], ["Al", 0.282, 0.9092, 0.71], ["O", 0.1649, 0.4306, 0.2309], ["O", 0.5814, 0.569, 0.2544], ["O", 0.8043, 0.8455, 0.3876], ["O", 0.3659, 0.4048, 0.9972], ["O", 0.4057, 0.9172, 0.4938], ["Si", 0.7621, 0.9435, 0.0785], ["O", 0.1169, 0.984, 0.0091], ["O", 0.5613, 0.9725, 0.3512], ["Al", 0.0771, 0.3472, 0.153], ["O", 0.6463, 0.7381, 0.5108], ["Si", 0.1972, 0.9604, 0.1155], ["O", 0.3882, 0.5733, 0.8617], ["O", 0.6185, 0.7199, 0.0964], ["Si", 0.6017, 0.0607, 0.2552], ["O", 0.464, 0.3267, 0.4301], ["O", 0.4932, 0.7827, 0.9061], ["O", 0.4695, 0.5771, 0.0664], ["Si", 0.2745, 0.308, 0.9722], ["O", 0.5083, 0.0998, 0.1672], ["Si", 0.0648, 0.9668, 0.5779], ["O", 0.7402, 0.5922, 0.67], ["O", 0.8741, 0.7203, 0.557], ["Al", 0.4177, 0.7156, 0.803], ["O", 0.0629, 0.541, 0.8735], ["Si", 0.1028, 0.9143, 0.8935], ["O", 0.1555, 0.7885, 0.9229], ["O", 0.8538, 0.266, 0.433], ["N", 0.8344, 0.2877, 0.9443], ["O", 0.2031, 0.9147, 0.5748], ["O", 0.1858, 0.8166, 0.1401], ["O", 0.1411, 0.6409, 0.3079], ["O", 0.6855, 0.6698, 0.8937], ["O", 0.8008, 0.271, 0.153], ["Si", 0.6126, 0.764, 0.9683], ["Al", 0.5164, 0.3959, 0.5484], ["Si", 0.5567, 0.2227, 0.4361], ["Al", 0.6511, 0.5316, 0.3714], ["O", 0.9914, 0.3569, 0.783], ["Al", 0.6176, 0.6312, 0.602], ["O", 0.669, 0.8916, 0.9777], ["N", 0.4324, 0.4118, 0.6816], ["Si", 0.5961, 0.5856, 0.122], ["O", 0.7013, 0.9811, 0.1951], ["O", 0.8528, 0.8441, 0.0951], ["O", 0.7853, 0.9208, 0.7272], ["Si", 0.1318, 0.5109, 0.338], ["Al", 0.4094, 0.09, 0.0593], ["O", 0.2727, 0.2711, 0.6096], ["O", 0.9127, 0.0518, 0.2762], ["Si", 0.7755, 0.7425, 0.4646], ["O", 0.5081, 0.6266, 0.7059], ["O", 0.2504, 0.0805, 0.4465]]}, "run_times": ["r²SCAN and HSE06 on the channel's crystal in our DFT code (4 atoms): 11 s on 16 vCPUs (Intel Xeon).", "melt, quench and vibrations of the glass with PET-MAD, 6 runs (122 atoms): 3,260 to 3,949 s each on 4 vCPUs (AMD EPYC).", "r²SCAN relaxation of the glass in our DFT code, 6 runs (122 atoms): 110 to 464 s each on 16 vCPUs (AMD EPYC, Intel Xeon).", "levels of the glass in our DFT code, once with HSE06 and twice with dielectric-dependent PBE0, 6 runs (122 atoms): 209 to 330 s each on 16 vCPUs (AMD EPYC, Intel Xeon).", "melt and quench of the insulator on the channel with PET-MAD, 10 runs (304 atoms): 671 to 2,157 s each on 16 vCPUs (AMD EPYC, Intel Xeon).", "r²SCAN relaxation of the stack in our DFT code, 10 runs (394 atoms): 447 to 1,573 s each on 16 vCPUs (AMD EPYC, Intel Xeon)."]}